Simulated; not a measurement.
{"material": "amorphous Ge₂₈Si₂₃Se₄₉", "nominal_atomic_percent": {"Ge": 28.0, "Se": 49.0, "Si": 23.0}, "how_its_cells_were_made": "A learned potential (a NEP) cooled 6 melts of about 100 atoms (starting temperature 1200 K) at 0.7 K/ps, under 0.3 GPa, and another, PET-MAD, annealed them. VASP, in r²SCAN+rVV10 without spin, then relaxed each glass's atoms and volume at 0 K. The melts were cooled under a load, which was chosen to bring six trial glasses near their measured densities. So fast a quench leaves more disorder than a real glass has, and the composition may really crystallise or unmix.", "cell": "Number 5 of 6. One cell's values scatter about the glass's.", "atoms_in_the_cell": {"Ge": 28, "Se": 49, "Si": 23}, "structure": {"method": "A learned potential's quench, last relaxed in r²SCAN+rVV10 by our DFT code.", "cubic_cell_side_angstrom": 13.902, "positions_angstrom": {"Ge": [[10.02, 5.95, 6.27], [13.12, 1.9, 11.22], [3.97, 0.35, 7.79], [0.43, 12.28, 10.59], [1.56, 1.39, 0.68], [6.54, 4.42, 13.72], [2.94, 12.32, 6.49], [3.59, 4.67, 2.03], [12.09, 4.62, 9.09], [3.03, 5.16, 8.63], [8.5, 13.08, 2.95], [13.13, 10.03, 11.01], [2.51, 1.3, 9.52], [12.22, 7.3, 5.61], [0.53, 5.73, 8.73], [11.75, 6.68, 12.58], [1.28, 10.3, 6.64], [6.17, 1.62, 7.57], [11.32, 3.55, 6.9], [12.37, 13.52, 11.77], [9.06, 13.24, 0.48], [11.35, 12.41, 13.8], [0.17, 1.49, 8.94], [13.6, 2.62, 6.77], [9.27, 11.44, 4.6], [0.34, 3.24, 13.05], [12.93, 9.3, 3.95], [10.29, 9.32, 3.94]], "Se": [[6.62, 6.86, 8.76], [2.29, 13.7, 11.37], [8.43, 11.82, 6.76], [7.82, 9.62, 11.12], [4.08, 3.37, 13.68], [4.17, 2.24, 6.02], [6.69, 3.31, 2.09], [7.75, 0.95, 4.41], [10.89, 13.23, 3.99], [13.81, 0.83, 5.19], [10.15, 1.43, 7.24], [1.18, 5.26, 11.97], [6.86, 0.91, 11.64], [4.98, 10.96, 6.44], [0.56, 6.38, 6.27], [7.92, 4.57, 6.15], [10.88, 10.01, 8.7], [12.96, 10.94, 5.71], [3.25, 13.12, 4.25], [1.07, 5.55, 2.03], [10.9, 10.25, 12.66], [4.6, 6.51, 11.82], [9.59, 1.64, 0.09], [12.08, 7.49, 1.15], [2.19, 11.62, 1.24], [12.6, 11.28, 1.69], [2.56, 2.38, 2.82], [6.82, 8.18, 5.16], [5.54, 12.22, 9.76], [13.84, 8.03, 9.29], [2.16, 9.38, 4.49], [4.52, 10.13, 12.75], [9.48, 5.79, 2.74], [10.12, 13.43, 10.79], [4.28, 5.92, 4.99], [10.44, 6.46, 8.8], [5.86, 3.33, 9.36], [8.89, 9.37, 1.91], [3.45, 8.99, 9.31], [5.1, 10.2, 2.58], [6.14, 6.64, 1.03], [11.92, 4.24, 13.39], [13.15, 0.92, 1.54], [9.26, 3.35, 10.74], [0.54, 9.21, 12.93], [9.26, 6.72, 12.97], [5.31, 13.44, 0.63], [10.91, 2.92, 3.85], [13.59, 13.09, 8.46]], "Si": [[9.09, 1.32, 11.8], [11.48, 3.56, 11.18], [7.15, 9.09, 8.97], [3.08, 11.07, 3.31], [9.92, 1.18, 5.01], [7.15, 5.44, 2.66], [9.04, 8.18, 5.68], [6.25, 11.17, 11.68], [3.36, 4.36, 6.4], [4.39, 11.34, 0.76], [9.7, 7.4, 1.16], [3.67, 3.33, 10.0], [4.46, 6.94, 9.55], [12.55, 9.58, 0.21], [6.99, 12.99, 13.04], [13.05, 2.12, 3.45], [1.14, 4.2, 5.67], [6.6, 5.93, 4.87], [11.94, 8.12, 7.98], [0.81, 3.79, 3.38], [5.21, 10.29, 8.55], [8.94, 9.69, 7.5], [3.37, 4.59, 11.92]]}}, "density": {"method": "The volume that VASP's r²SCAN+rVV10 gave after the learned potential's quench.", "known_error": "It was about 4% under the measured density in 32 chalcogenide glasses and films.", "g_per_cm3": 4.05}, "thermal_conductivity": {"method": "Calculated by the harmonic theory of Allen and Feldman, in r²SCAN+rVV10 without spin, by our plane-wave PAW DFT code. That relaxed the cell's atoms again at its volume, to 0.003 eV/Å, and found its force constants by perturbation theory, at 300 eV and Γ. They were interpolated to 4×4×4 wavevectors, with the long-ranged forces of the Born charges. A mode's diffusivity sums its couplings to the others by the heat flux, and we gave that sum's delta function a Gaussian's standard deviation of 0.5 meV, which is four spacings of the lower half of the modes. The modes have Bose–Einstein statistics, and the structure is frozen at every temperature. Anharmonicity, the long free paths of sound waves, any electrons' heat and a film's interfaces are left out.", "known_error": "It usually reads low, and it failed its check on changes. For about 35 chalcogenide glasses and films at room temperature, it gave a median of about 0.75 of the measured value, and 0.6 to 1.15 for eight in ten. Most bulk selenides read about 0.7, as did Ge₂Sb₂Te₅, the best-measured film, while one laboratory's films and two Te-rich glasses mostly read high. It followed the changes among bulk Ge–Ga–Se glasses, but among like tellurides it did worse than assuming none. Other temperatures are unchecked, and many such glasses soften or crystallise below 600 K.", "cautions": ["Some of these results are doubtful; see the notes after them."], "at_300_k_w_per_m_k": 0.193, "along_x_y_and_z_at_300_k_w_per_m_k": [0.189, 0.185, 0.206], "by_temperature_w_per_m_k": {"100 K": 0.17, "150 K": 0.183, "200 K": 0.189, "250 K": 0.192, "300 K": 0.193, "400 K": 0.195, "500 K": 0.196, "600 K": 0.197}, "notes_on_the_results": {"cautions": ["In this cell, some interpolated modes away from Γ are imaginary, and are left out."]}}, "dielectric_response": {"method": "Perturbation theory in r²SCAN+rVV10 by our DFT code, on one shifted k-point, with the ions' part from the harmonic modes at Γ. One soft mode can dominate that part in a cell.", "known_error": "These weren't checked against measurements, and defect levels in a quenched cell's gap can inflate them. In 99 chalcogenide cells the electronic constant was a median 6% above that of a method in VASP, and the static one 9%. In this cell, the program warned that the k-points may be too few for this response.", "electronic_dielectric_constant": 9.81, "static_dielectric_constant": 15.1, "mean_born_charges_e": {"Ge": 1.32, "Se": -1.61, "Si": 1.81}}, "run_times": ["r²SCAN+rVV10 relaxation, perturbation theory with a field and Allen–Feldman sums in our DFT code (100 atoms): 784 s on 16 vCPUs (AMD EPYC)."]}